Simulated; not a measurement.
{"material": "amorphous SiO₂/largely crystalline HfO₂ with an oxide layer of 75% Zr and 25% Dy", "family": "dipole layers between amorphous silica and largely crystalline hafnia", "design": {"dopant": "Dy", "codopant": "Zr", "share": 75}, "added_cations_1e14_per_cm2": {"Dy": 1.81, "Zr": 5.44}, "method": "Learned potentials made this structure. NEP89 quenched the two films, and PET-MAD relaxed them, and then, with every mass set to 25 u, melted the middle of the stack at 5000 K, held it at 3200 K for 4.5 ps, cooled it to 1400 K in 9 ps and then to 100 K, and relaxed it. r²SCAN in our DFT code at 500 eV (PAW, Γ point, dipole correction) then relaxed it for up to 12 steps, towards 0.12 eV/Å. Atoms tagged 0 stayed where the potentials put them, and those tagged 2 moved as one body. The undoped stacks' and crystalline oxides' values were calculated beforehand in our DFT code, with the same PAW files. A threshold shift is the vacuum step of a blank, which is the same stack with a layer of HfO₂, less this stack's. The learned potential is poor for open 4f shells, so it melted Y in place of Dy, and only the DFT relaxation tells the two apart. There Dy is trivalent, with its 4f electrons held in the core, so their levels are left out of the gap.", "check_against_measurements": "This method missed its check: for six elements, differences between mean shifts were 0.32 V off, where 0.25 was allowed and predicting no change gives 0.44. That supports a large change's direction, and not its size. The other quantities are unchecked. Measured with Dy alone, in other stacks: about −0.25 V from a 1 nm cap, of which an unknown share reached the interface (Van Elshocht et al., Journal of Vacuum Science and Technology B 27, 209, 2009). No measured shift was compared for Zr.", "limits": "There is no silicon channel, gate metal or fixed charge, and the layer was put at the interface by hand. The potentials have no explicit long-range electrostatics. PET-MAD's energies favour large dipoles more than r²SCAN's do, so it probably exaggerates differences between layers. The slab's free faces can set its gap. The melt's height is fixed by an assumed volume for each oxide, which the added thickness mostly repeats.", "note": "This is one small glass. Its step scatters from glass to glass by 0.6 to 1.2 V, depending on the layer, so only the mean of many is a prediction. A state's shares are as our DFT code divides it among the atoms, and another division would give other shares.", "caution": "Some of these results are doubtful; see the notes after them.", "zero_of_the_shifts": "The blank only adds HfO₂ to HfO₂, which should shift nothing, yet its vacuum step lies 0.26 ± 0.05 V from that of the stack with no layer, for an unknown cause. So the zero of these shifts is unsure by about that much, and those from the blank were mostly more negative than the measured ones. This layer's mean shift is negative from the blank and positive from the stack with no layer, so the calculation doesn't show which way it moves a threshold.", "threshold_shift_of_all_cells_V": {"mean": -0.199, "standard_error": 0.063, "cells": 128, "mean_from_the_stack_with_no_layer": 0.065}, "r2SCAN": {"vacuum_step_hafnia_less_silica_eV": -1.994, "slab_gap_eV": 4.171, "highest_filled_state_shares": {"O": 0.94, "Si": 0.04, "Hf": 0.0, "Zr": 0.0, "Dy": 0.02}, "lowest_empty_state_shares": {"O": 0.37, "Si": 0.0, "Hf": 0.11, "Zr": 0.51, "Dy": 0.01}, "threshold_shift_V": 0.334, "largest_force_left_eV_per_angstrom": 0.951, "dopants": {"Dy": {"effective_coordination_number": 5.4, "oxygen_bond_angstrom": 2.25, "share_of_its_oxygens_on_Si": 0.44, "share_of_its_oxygens_on_Hf": 0.44}, "Zr": {"effective_coordination_number": 5.2, "oxygen_bond_angstrom": 2.088, "share_of_its_oxygens_on_Si": 0.14, "share_of_its_oxygens_on_Hf": 0.82}}, "Si_O_Si_bridges": 42, "oxygens_on_one_Si": 12, "O_O_bonds": 0}, "structure_from_the_learned_potentials": {"cell_angstrom": [10.5, 10.5, 29.0], "elements": "O O O O O O Si O O O O Si O Si O O O O O O Si Si O O O Si O O Si Si O O Si O O O Si Si O O O Si O Si O Si O O O O O Si Si Si O O Si Si O Si O Si O Si O O O Si O O O Si O Hf Hf O O Hf O Hf Hf O O Hf O O Hf O O O O O Hf Hf Hf O O O O O O Hf O Hf O O O Hf O Hf O Hf Hf Hf O O Hf O O O O O O Hf O O O O O O O O Hf O O O Hf Hf O O Hf Hf O O Zr O Zr O O O Zr O Dy O Zr O Zr O O Dy O O Zr O O O O", "tags": "01110010100100101010101110010100001011001011010001100111001001001101110112221122112222222111111122212222122211122111112121111222112112212122211111111111111111111111111", "positions_angstrom": [[5.513, 0.102, 5.43], [9.768, 0.535, 9.702], [9.933, 6.305, 12.265], [5.95, 7.13, 10.286], [1.048, 9.253, 6.194], [4.401, 6.578, 8.318], [4.364, 3.513, 9.582], [0.268, 1.223, 5.389], [5.347, 0.301, 12.411], [9.171, 1.807, 7.375], [7.974, 6.078, 5.261], [4.294, 0.995, 13.361], [6.774, 4.021, 6.239], [9.333, 6.546, 8.003], [7.912, 0.808, 12.062], [2.059, 8.61, 8.507], [9.77, 8.841, 11.231], [5.366, 3.629, 8.321], [9.458, 6.707, 9.612], [2.837, 3.448, 8.881], [4.943, 7.77, 9.248], [8.251, 4.642, 6.04], [4.432, 4.558, 10.917], [7.495, 6.402, 12.018], [9.305, 3.464, 13.159], [6.03, 10.327, 8.444], [4.247, 4.987, 6.276], [6.442, 0.082, 9.964], [10.263, 1.562, 8.528], [2.208, 8.55, 10.091], [8.074, 7.434, 7.448], [4.642, 2.486, 6.022], [9.298, 1.867, 5.755], [9.106, 3.44, 5.318], [1.635, 2.761, 13.551], [2.879, 0.58, 5.929], [6.666, 10.434, 11.559], [10.195, 7.245, 10.972], [4.71, 0.629, 7.904], [7.489, 8.835, 5.334], [2.796, 0.517, 12.958], [4.408, 0.924, 6.314], [1.327, 7.35, 10.728], [1.68, 1.582, 12.45], [7.22, 0.104, 7.391], [5.251, 3.439, 11.861], [5.75, 8.758, 8.207], [9.016, 5.047, 7.429], [2.831, 7.26, 6.373], [2.069, 2.088, 10.964], [1.568, 9.922, 10.647], [1.318, 0.357, 6.31], [1.547, 7.996, 7.1], [1.596, 3.346, 10.011], [4.397, 2.663, 13.1], [1.311, 4.554, 10.985], [7.268, 7.373, 6.014], [4.265, 6.544, 6.696], [5.134, 7.204, 12.938], [5.257, 3.793, 6.708], [1.049, 0.831, 7.846], [6.301, 7.423, 11.82], [5.643, 7.14, 6.054], [7.098, 10.354, 5.779], [5.134, 2.389, 10.573], [3.819, 8.458, 10.235], [0.276, 7.023, 7.383], [0.001, 10.259, 10.919], [7.285, 6.602, 14.794], [0.251, 2.946, 9.184], [8.124, 0.929, 5.117], [2.116, 8.65, 19.232], [3.109, 5.849, 18.009], [0.441, 1.914, 23.452], [0.442, 7.169, 23.45], [5.694, 3.067, 23.874], [2.493, 1.837, 19.391], [8.911, 1.558, 13.573], [9.196, 8.318, 23.875], [9.193, 9.754, 22.347], [0.481, 1.057, 19.657], [9.231, 10.07, 20.231], [2.187, 8.316, 23.877], [7.441, 7.17, 23.455], [7.441, 0.664, 21.866], [3.941, 0.664, 21.864], [2.192, 4.503, 22.354], [5.692, 8.318, 23.883], [9.192, 5.876, 23.824], [2.389, 5.584, 14.38], [5.504, 4.663, 20.063], [2.397, 7.384, 20.202], [3.942, 9.724, 16.336], [2.177, 3.727, 18.334], [9.19, 8.861, 18.587], [0.013, 10.425, 17.992], [7.445, 3.391, 22.059], [3.942, 5.916, 21.869], [0.445, 5.907, 21.871], [2.164, 10.405, 16.064], [0.443, 3.381, 22.061], [3.941, 7.167, 23.455], [5.689, 0.626, 23.821], [2.191, 9.752, 22.345], [3.368, 9.166, 18.347], [0.442, 8.631, 22.052], [2.195, 5.874, 23.825], [5.693, 4.507, 22.349], [5.839, 8.923, 15.707], [4.156, 0.514, 19.511], [5.095, 0.402, 17.583], [5.691, 9.755, 22.351], [9.196, 4.505, 22.353], [4.052, 6.182, 19.756], [7.526, 2.206, 18.075], [0.753, 8.036, 18.571], [0.45, 6.248, 19.821], [5.73, 7.174, 19.477], [2.19, 3.063, 23.882], [7.546, 9.998, 18.316], [3.942, 3.39, 22.064], [4.076, 3.243, 17.531], [7.432, 4.741, 18.246], [5.235, 6.961, 14.868], [0.171, 0.838, 12.197], [9.191, 0.624, 23.819], [3.943, 8.638, 22.066], [0.441, 0.657, 21.867], [2.128, 4.744, 20.172], [9.212, 4.813, 20.225], [7.441, 5.917, 21.871], [9.182, 2.08, 20.016], [7.473, 6.244, 19.64], [9.192, 3.066, 23.879], [5.69, 5.876, 23.823], [10.197, 0.581, 14.707], [7.442, 1.92, 23.448], [0.316, 9.864, 16.02], [7.441, 8.638, 22.064], [2.19, 0.622, 23.817], [3.941, 1.916, 23.45], [7.408, 0.851, 19.786], [1.977, 9.97, 20.18], [4.919, 5.117, 15.361], [6.957, 10.454, 16.377], [0.234, 5.177, 18.176], [9.185, 3.57, 18.624], [1.874, 4.188, 16.401], [5.592, 1.973, 19.799], [8.764, 9.163, 16.264], [5.835, 3.4, 18.427], [9.187, 7.375, 20.058], [0.818, 4.769, 13.051], [6.577, 3.919, 12.619], [8.136, 5.173, 13.313], [0.461, 7.75, 15.834], [2.002, 6.276, 16.158], [6.923, 8.901, 11.95], [4.499, 0.791, 14.95], [3.49, 3.554, 15.115], [3.513, 7.732, 15.827], [8.299, 7.108, 17.809], [8.916, 7.025, 15.892], [5.724, 10.023, 20.282], [9.639, 5.494, 14.872], [7.564, 1.232, 15.038], [0.429, 2.597, 18.258]]}, "structure_after_r2SCAN": {"cell_angstrom": [10.5, 10.5, 29.0], "elements": "O O O O O O Si O O O O Si O Si O O O O O O Si Si O O O Si O O Si Si O O Si O O O Si Si O O O Si O Si O Si O O O O O Si Si Si O O Si Si O Si O Si O Si O O O Si O O O Si O Hf Hf O O Hf O Hf Hf O O Hf O O Hf O O O O O Hf Hf Hf O O O O O O Hf O Hf O O O Hf O Hf O Hf Hf Hf O O Hf O O O O O O Hf O O O O O O O O Hf O O O Hf Hf O O Hf Hf O O Zr O Zr O O O Zr O Dy O Zr O Zr O O Dy O O Zr O O O O", "tags": "01110010100100101010101110010100001011001011010001100111001001001101110112221122112222222111111122212222122211122111112121111222112112212122211111111111111111111111111", "positions_angstrom": [[5.513, 0.102, 5.43], [9.764, 0.557, 9.706], [9.933, 6.347, 12.236], [5.889, 7.13, 10.307], [1.048, 9.253, 6.194], [4.401, 6.578, 8.318], [4.363, 3.512, 9.576], [0.268, 1.223, 5.389], [5.415, 0.455, 12.296], [9.171, 1.807, 7.375], [7.974, 6.078, 5.261], [4.331, 1.035, 13.268], [6.774, 4.021, 6.239], [9.333, 6.546, 8.003], [8.028, 0.642, 11.953], [2.059, 8.61, 8.507], [9.742, 8.862, 11.217], [5.366, 3.629, 8.321], [9.46, 6.716, 9.607], [2.837, 3.448, 8.881], [4.925, 7.784, 9.242], [8.251, 4.642, 6.04], [4.459, 4.566, 10.904], [7.483, 6.4, 11.948], [9.359, 3.569, 12.963], [6.03, 10.327, 8.444], [4.247, 4.987, 6.276], [6.484, 0.027, 9.95], [10.263, 1.562, 8.528], [2.211, 8.582, 10.085], [8.074, 7.434, 7.448], [4.642, 2.486, 6.022], [9.298, 1.867, 5.755], [9.106, 3.44, 5.318], [1.64, 2.776, 13.494], [2.879, 0.58, 5.929], [6.698, 10.362, 11.528], [10.192, 7.281, 10.948], [4.71, 0.629, 7.904], [7.489, 8.835, 5.334], [2.84, 0.554, 12.879], [4.408, 0.924, 6.314], [1.326, 7.392, 10.745], [1.679, 1.588, 12.409], [7.22, 0.104, 7.391], [5.273, 3.436, 11.837], [5.75, 8.758, 8.207], [9.016, 5.047, 7.429], [2.831, 7.26, 6.373], [2.029, 2.127, 10.933], [1.553, 9.947, 10.636], [1.318, 0.357, 6.31], [1.547, 7.996, 7.1], [1.581, 3.363, 9.956], [4.406, 2.711, 13.118], [1.344, 4.645, 10.842], [7.268, 7.373, 6.014], [4.265, 6.544, 6.696], [5.074, 6.965, 12.982], [5.257, 3.793, 6.708], [1.049, 0.831, 7.846], [6.207, 7.344, 11.858], [5.643, 7.14, 6.054], [7.098, 10.354, 5.779], [5.119, 2.377, 10.56], [3.818, 8.504, 10.236], [0.276, 7.023, 7.383], [-0.013, 10.273, 10.915], [7.174, 6.494, 14.767], [0.231, 2.963, 9.156], [8.124, 0.929, 5.117], [1.516, 8.988, 18.915], [2.618, 5.99, 17.706], [-0.146, 2.32, 23.065], [-0.145, 7.575, 23.063], [5.107, 3.473, 23.486], [1.88, 2.158, 19.138], [8.829, 1.71, 13.371], [8.608, 8.724, 23.488], [8.605, 10.16, 21.959], [-0.11, 1.449, 19.331], [8.649, 10.509, 19.858], [1.599, 8.722, 23.489], [6.854, 7.576, 23.068], [6.854, 1.071, 21.478], [3.354, 1.07, 21.476], [1.604, 4.909, 21.966], [5.105, 8.724, 23.496], [8.605, 6.282, 23.437], [2.482, 5.566, 14.195], [4.902, 5.074, 19.628], [1.764, 7.692, 19.851], [3.62, 9.613, 16.147], [1.686, 3.955, 18.044], [8.668, 9.279, 18.253], [-0.382, 10.787, 17.668], [6.858, 3.797, 21.672], [3.354, 6.322, 21.481], [-0.142, 6.313, 21.484], [1.966, 10.375, 15.573], [-0.144, 3.788, 21.674], [3.354, 7.573, 23.068], [5.102, 1.033, 23.433], [1.603, 10.158, 21.958], [2.833, 9.346, 18.071], [-0.146, 9.037, 21.665], [1.607, 6.28, 23.438], [5.106, 4.913, 21.962], [5.581, 8.778, 15.58], [3.696, 1.002, 19.06], [4.625, 0.515, 17.288], [5.104, 10.161, 21.964], [8.608, 4.911, 21.965], [3.519, 6.611, 19.401], [6.951, 2.77, 17.67], [0.169, 8.398, 18.19], [-0.145, 6.597, 19.418], [5.173, 7.622, 19.164], [1.602, 3.47, 23.494], [7.156, 10.571, 17.809], [3.355, 3.796, 21.677], [3.445, 3.192, 17.27], [6.931, 5.258, 17.875], [5.097, 6.81, 14.94], [0.183, 0.831, 12.204], [8.603, 1.03, 23.432], [3.355, 9.044, 21.679], [-0.146, 1.064, 21.48], [1.429, 5.074, 19.798], [8.67, 5.224, 19.841], [6.853, 6.323, 21.484], [8.57, 2.506, 19.636], [6.937, 6.694, 19.298], [8.605, 3.472, 23.491], [5.103, 6.282, 23.436], [10.014, 0.937, 14.689], [6.855, 2.327, 23.061], [0.051, 10.027, 15.818], [6.854, 9.044, 21.677], [1.603, 1.028, 23.43], [3.353, 2.323, 23.062], [6.834, 1.34, 19.357], [1.331, 10.302, 19.82], [4.869, 4.988, 15.789], [6.452, 10.622, 15.882], [-0.483, 5.724, 17.631], [8.6, 3.986, 18.211], [1.417, 4.337, 16.097], [5.052, 2.458, 19.273], [8.534, 9.268, 15.933], [5.297, 3.98, 17.844], [8.648, 7.81, 19.768], [0.836, 4.776, 12.869], [6.63, 3.865, 12.58], [8.179, 5.234, 13.253], [0.249, 7.926, 15.497], [1.617, 6.367, 15.838], [6.752, 8.85, 12.086], [4.612, 0.628, 14.815], [3.215, 3.62, 15.046], [3.294, 7.63, 15.688], [7.684, 7.585, 17.577], [8.777, 7.116, 15.846], [5.199, 10.485, 19.896], [9.608, 5.597, 14.799], [7.361, 1.378, 14.703], [-0.139, 3.022, 17.957]]}, "notes_on_the_results": {"known_limit": "Where our DFT code holds a lanthanide's 4f shell in the core, it uses pslibrary's PAW files with an added f projector. That projector was set by agreement with VASP, so a repeat in VASP isn't wholly independent. "}, "run_times": ["melt and quench of 2 cells with the learned potential PET-MAD, 64 runs (167 atoms): 2,020 to 5,222 s each on 4 vCPUs (AMD EPYC, Intel Xeon).", "r²SCAN relaxation in our DFT code, 128 runs (167 atoms): 122 to 805 s each on 16 vCPUs (AMD EPYC, Intel Xeon).", "HSE06 single point in our DFT code, 4 runs (167 atoms): 458 to 646 s each on 16 vCPUs (AMD EPYC)."]}